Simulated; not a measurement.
{"formula": "CaScPt2Ga2", "space_group": "P-3m1", "property": "optical response and colour of a metal", "method": {"name": "r²SCAN", "program": "dft", "known_error": "In our tests on 21 metals, its reflectance near 633 nm missed the measured one by 4 percentage points in the median, but by 19 to 28 in copper, TiN and AuAl₂, and in an earlier test by 38 in VN."}, "notes": ["The spectrum is that of independent particles, without local fields or spin–orbit coupling. The free electrons' damping isn't calculated, but taken as 0.1 eV. The transitions between bands are smeared by 0.1 eV, and their lifetimes, which would smooth peaks and dips, are left out.", "A reflectance is a flat surface's at normal incidence, and the colour is that of its mirror reflection in daylight. They and ε are means over polarisations. The film is free-standing and has that mean ε, and the sunlight is AM1.5G. The sphere is far smaller than the wavelength, and a value for a range is a mean over photon energy. The dip is the lowest clear local minimum from 390 to 750 nm, and its place is only rough.", "The lowest plasmon is taken as the first energy at which ε₁ rises through zero with an ε₂ under 2, or under 5 if that zero is sharp. The strongest peak of energy loss can lie far higher. Over 8 eV ε₁ often grazes zero, so the plasmon can be many eV wide, and another zero could have counted. Its energy hasn't been tested against measurement."], "values": {"unscreened_plasma_energy_of_free_electrons_eV": 5.19, "least_unscreened_plasma_energy_over_polarisations_eV": 3.85, "polarisation_of_plasmon_and_onset": "across c", "lowest_plasmon_eV": 13.19, "interband_onset_eV": null, "reflectance_percent": {"450 nm": 46, "550 nm": 52, "633 nm": 61, "650 nm": 60}, "permittivity_at_633_nm": {"ε1": -2.2, "ε2": 10}, "dip_in_reflectance": {"wavelength_nm": 500, "reflectance_percent": 40}, "interband_ε2": {"0.5 eV": 37, "0.75 eV": 20, "1 eV": 14, "1.25 eV": 13, "1.5 eV": 13, "2 eV": 9.9, "3 eV": 14, "5 eV": 7.4}, "plasmonic_quality_−ε1/ε2_at_633_nm": 0.21, "colour_CIELAB": {"L*": 77, "a*": 9, "b*": 7, "C*": 11}, "sunlight_absorbed_by_an_opaque_piece_percent": 41, "daylight_through_a_10_nm_film_percent": 40, "width_of_hyperbolic_range_eV": 0.19, "absorption_of_a_small_sphere_in_water_um2_per_um3": {"400 to 700 nm": 19, "700 to 1350 nm": 7.2}, "mean_interband_ε2_from_800_to_2500_nm": 17}, "structure": {"cell": {"a": 4.371, "c": 7.013}, "sites": [["Ca", "1a", 0, 0, 0], ["Sc", "1b", 0, 0, 0.5], ["Pt", "2d", "1/3", "2/3", 0.2981], ["Ga", "2d", "1/3", "2/3", 0.7096]], "relaxed_in": "r²SCAN", "starting_structure": "a calculated one from the Alexandria database"}, "ground_state": {"method": "r²SCAN", "program": "dft", "energy_above_hull_meV_per_atom": 19, "magnetic_order": "none"}, "notes_on_the_results": {"notes": ["The free electrons' plasma energy is 5.19 eV (5.7 across c and 3.9 along c). The plasmon is given for light polarised across c, where the crystal conducts best. That polarisation's ε₁ first rises through zero at 2.48 eV, but with an ε₂ of 7.7 that is too damped to count as a plasmon. The lowest zero that is sharp, or has little loss, is the plasmon at 13.19 eV.", "Up to 8 eV, the mean ε₂ of the transitions between bands has local peaks of 15 at 2.9 eV and 7.4 at 5.0 eV. For light polarised across c, the ε₂ of the transitions between bands is already over 1 at 0.3 eV, the lowest energy that is looked at, so no onset is given. A clear window, in which it stays under 1 just above the plasmon, is looked for only where the plasmon lies under 5 eV.", "At 633 nm, by axis, ε is −12 + 11i across c and 17 + 9.3i along c. Depending on the polarisation, it reflects 71% across c and 41% along c, a contrast of 30 points.", "Between 0.5 and 5 eV, a small sphere of it in water absorbs with its most prominent peak at 3.84 eV, where its cross-section for each volume is 60 μm² per μm³ and ε is −2.5 + 5.2i for the polarisation that absorbs most. The sphere's plasmon needs ε₁ near −3.5 and a small ε₂.", "From 1.91 eV to 2.10 eV the crystal is hyperbolic: ε₁ is negative for one polarisation and positive for another, and in both larger in size than ε₂. The loss matters least at 2.00 eV, where ε is −11 + 9.8i across c and 17 + 11i along c. Its lower end is set by the negative ε₁, and just beyond it ε is −13 + 13i across c. Its upper end is set by the positive ε₁, and just beyond it ε is 15 + 15i along c."]}, "run_times": {"this_property": ["r²SCAN single point with independent-particle optics (6 atoms, 600 k-points, 98 bands, k·p interpolation between the k-points): 56 s on 4 vCPUs (AMD EPYC)."]}}